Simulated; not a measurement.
{"formula": "PbTe", "space_group": "Fm-3m", "property": "point defect", "of": {"defect": "Te on Pb's site"}, "method": {"name": "HSE06 supercell at one k-point, with the atoms held where r²SCAN+rVV10 left them after a search in PBEsol, and corrected for its size", "program": "VASP 6.6.1, with our DFT code for the band gap and the permittivities, our DFT code for the step to the valence-band top, and pydefect 0.10.1 for the correction", "known_error": "This sort of defect wasn't checked systematically, but donors' levels deeper than 0.1 eV were 0.3 eV from measured ones on average, and anion vacancies' 0.5 eV. Any check of this hybrid's levels against measurement, here or in the notes, used r²SCAN's step from the supercell's highest filled level to the valence-band top. None was repeated with the hybrid's own step, which is used here. That step is calculated in our DFT code, and is taken to be the same in VASP."}, "notes": ["Charges from +2 to −2 were calculated, in a supercell of 54 atoms whose images lie 13.8 Å apart. There, at one mean-value k-point, away from Γ, VASP relaxed 16 defect structures with PBEsol, and then, with r²SCAN+rVV10, the best at each charge that the defect held. A relaxation stops, often at its first step in the second functional, once it is predicted to gain under 4 meV more in the first or 8 meV in the second, and that gain is counted. One that runs out of steps may have up to 50 meV left. The size correction (after Kumagai and Oba) uses a static permittivity of over 200.", "The remaining notes are on the crystal's structure and ground state.", "The ground state's two gaps alone don't show whether spin–orbit coupling has inverted the bands.", "Without spin–orbit coupling, the gap in r²SCAN+rVV10 of a compound of Pb, Bi or Po can be far wider than the real one, as it is in PbTe and Bi₂Te₃.", "With spin–orbit coupling a gap in r²SCAN+rVV10 is usually too narrow, unless the bands are inverted, so it needn't be nearer the real one than the gap without."], "caution": "Some of these results are doubtful; see the notes after them.", "values": {"host_band_gap_eV": 1.15, "stable_charges": [2, 1, 0, -2], "further_charges_may_be_stable": true, "transition_levels": [{"charges": "+2/+1", "above_valence_band_eV": 0.5, "below_conduction_band_eV": 0.65}, {"charges": "+1/0", "above_valence_band_eV": 0.52, "below_conduction_band_eV": 0.63}, {"charges": "0/-2", "above_valence_band_eV": 0.56, "below_conduction_band_eV": 0.58}]}, "structure": {"cell": {"a": 6.49}, "sites": [["Pb", "4a", 0, 0, 0], ["Te", "4b", 0.5, 0.5, 0.5]], "relaxed_in": "r²SCAN+rVV10", "starting_structure": "a calculated one from the Materials Project"}, "ground_state": {"method": "r²SCAN+rVV10", "program": "our DFT code", "energy_above_hull_meV_per_atom": 0, "magnetic_order": "none"}, "notes_on_the_results": {"notes": ["VASP then ran HSE06 on five of the defect's structures and on the perfect cell, with the atoms held. Those are the states that were stable in r²SCAN or might become so, and the hybrid hasn't tested any other charge. The valence-band top is the perfect cell's highest level, moved by HSE06's own step from its k-point to the true top, and the gap of 1.1 eV is HSE06's by our DFT code. These values leave out spin–orbit coupling, which narrows the ground state's gap by 0.93 eV. The step from the perfect cell's highest filled level to the valence-band top is 0.33 eV, by two HSE06 runs in our DFT code on r²SCAN+rVV10's structures: the perfect supercell at its one k-point, and the crystal's own cell on a k-mesh. Having only one k-point shifts that level, usually downwards through the exact exchange, and counting the step from it cancels that error.", "As the Fermi level rises through the gap, the defect's charge goes from +2 to +1, then 0, then −2. (+2/+1) lies 0.50 eV above the valence-band top and 0.65 eV below the conduction-band bottom. (+1/0) lies 0.52 eV above the valence-band top and 0.63 eV below the conduction-band bottom. (0/−2) lies 0.56 eV above the valence-band top and 0.58 eV below the conduction-band bottom. It takes more than one electron at once, but there the charge −1 lies 0.07 eV higher, so near that a negative U isn't shown.", "Counting from the valence-band top, the study from r²SCAN+rVV10's energies, in the same gap, has (+2/+1) at 0.49 eV; (+1/−2) at 0.57 eV.", "At a charge of +2, it has 6 Te at 2.90 to 3.37 Å, where Pb had 6 Te at 3.25 Å, and lies 0.3 Å off the site. At a charge of +1, with one unpaired electron and 59% of the atoms' spin on two Te, it has 6 Te at 2.89 to 3.42 Å, where Pb had 6 Te at 3.25 Å. At a charge of 0, it has 3 Te at 2.91 to 2.96 Å and 1 Pb at 3.53 Å, where Pb had 6 Te at 3.25 Å (of which 3 Te are now 3.94 to 4.12 Å away), and lies 1.3 Å off the site. At a charge of −2, it has 1 Te at 2.70 Å and 2 Pb at 3.12 Å, where Pb had 6 Te at 3.25 Å (of which 5 Te are now 3.52 to 4.62 Å away), and lies 1.7 Å off the site, and one Te atom has moved 0.9 Å away from the defect's site.", "Places off the site weren't searched at a charge of +2, and so small an ion may lie lower at one. Only the nearest neighbours are listed, so longer bonds may be left out.", "The charge +1 is stable by only 0.01 eV, which is within this method's error, so it may not be stable at all.", "The remaining notes are on the crystal's structure and ground state.", "The crystal's relaxation began in space group Pnma with 8 atoms in the primitive cell, and ended within 0.03 Å of the higher symmetry of space group Fm-3m."]}, "run_times": {"this_property": ["Our DFT code, r²SCAN single point, 2 runs (2 atoms): 5 s (5×5×5 k-mesh) and 5 s (8×8×8 k-mesh) on 4 vCPUs (AMD EPYC).", "Our DFT code, r²SCAN single point with band energies, 3 runs (2 atoms): from 5 s (7×7×7 k-mesh, bands at 4 k-points) to 6 s (5×5×5 k-mesh, bands at 13 k-points) on 4 vCPUs (AMD EPYC), summing to 17 s.", "Our DFT code, HSE06 single point with band energies (2 atoms, 6×6×6 k-mesh, bands at 1 k-point): 8 s on 16 vCPUs (AMD EPYC).", "Our DFT code, r²SCAN DFPT Γ-point phonons, permittivity and Born charges with their ground state (2 atoms, 7×7×7 k-mesh, 11×11×11 k-mesh for the density and further k-points of its own for the field's response): 56 s on 4 vCPUs (AMD EPYC).", "Our DFT code, r²SCAN DFPT Γ-point phonons with their ground state (2 atoms, 11×11×11 k-mesh): 16 s on 4 vCPUs (AMD EPYC).", "pydefect, finite-size charge corrections, 20 runs: 1 to 2 s each on 4 vCPUs (AMD EPYC), summing to 28 s.", "Our DFT code, HSE06 single point of the perfect supercell for the step to the valence-band top (54 atoms, 1 k-point): 47 s on 16 vCPUs (Intel Xeon).", "Our DFT code, HSE06 single point with band edges for the step to the valence-band top (2 atoms, 392 k-points): 14 s on 16 vCPUs (Intel Xeon).", "Its runs, timed or not, include those on the perfect crystal, and the semilocal search for the defect's structures."]}}